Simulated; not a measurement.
{"formula": "Gd2MgIrO6", "space_group": "P2_1/c", "property": "Mössbauer parameters", "of": {"nucleus": "155Gd"}, "method": {"name": "r²SCAN", "program": "dft", "known_error": "In our tests its isomer shifts missed 17 measured ones by 0.02 mm/s on average, of a range of 0.7."}, "notes": ["The parameters are for atoms at rest. Velocities are for the γ ray of 86.5 keV. The coupling is eQVzz, for the ground level's tabulated quadrupole moment Q of +1270 mb (Stone, IAEA, INDC(NDS)-0833, 2021).", "The isomer shift is against a source in SmPd₃, from the density at the nucleus by a straight line that is fitted to the measured shifts of 17 sites. Thirteen of those sites are in closely related silicides, and none is in an oxide. In our tests on three metals, Vzz was 0.4 to 1.6 times the measured one.", "Spin–orbit coupling is left out, which can move the gradients at and beside Gd and Ir. In our tests it moved some heavy elements' by next to nothing, and Bi's in Bi₂Se₃ by over half.", "The gradients are those of the magnetic state, whose order, uneven filling of the orbitals or slight distortion can give a site a gradient or an asymmetry that the structure's symmetry forbids.", "The remaining notes are on the crystal's structure and ground state.", "The ground state's two gaps alone don't show whether spin–orbit coupling has inverted the bands.", "The magnetic orders were compared without spin–orbit coupling, which is strong on Ir, and can change which is lowest.", "r²SCAN can choose the wrong magnetic order, or give one to a crystal that really has none."], "caution": "The crystal's structure or ground state is in some doubt; see the notes after the results.", "structure": {"cell": {"a": 5.354, "b": 5.706, "c": 9.354, "beta": 125.04}, "sites": [["Gd", "4e", 0.2704, 0.0707, 0.7475], ["Mg", "2a", 0, 0, 0], ["Ir", "2d", 0.5, 0, 0.5], ["O", "4e", 0.1426, 0.0354, 0.2529], ["O", "4e", 0.2466, 0.6988, 0.0569], ["O", "4e", 0.3719, 0.2024, 0.0562]], "relaxed_in": "r²SCAN", "starting_structure": "a calculated one from the Materials Project"}, "values": {"sites": {"Gd": {"isomer_shift_mm_per_s": 0.54, "quadrupole_coupling_mm_per_s": -5.64, "Vzz_1e21_V_per_m2": -12.8, "asymmetry": 0.29, "Vzz_axis": "towards a neighbouring O"}}}, "ground_state": {"method": "r²SCAN", "program": "dft", "energy_above_hull_meV_per_atom": 13, "magnetic_order": "ferrimagnetic", "kind_of_order_is_decided_in_this_method": false}, "notes_on_the_results": {"notes": ["No hyperfine field is given, since in our tests at Eu and Gd its contact part was 3 to 8 times the whole measured field.", "The remaining notes are on the crystal's structure and ground state.", "The magnetic order is undecided, since the lowest states are too close to rank with confidence.", "The gap depends on the order: in r²SCAN and on the same k-points, another state, with opposed spins and no net moment, has a gap that is 0.19 eV wider.", "Without a U, the gap in r²SCAN of a compound with moments on an open d shell can be several times too narrow."]}, "run_times": {"this_property": ["r²SCAN single point with electric field gradients (20 atoms, 192 k-points, spin-polarised): 62 s on 16 vCPUs (AMD EPYC)."]}}